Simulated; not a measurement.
{"formula": "Mg3Si4O10(OH)2", "space_group": "P-1", "property": "dielectric response", "method": {"name": "r²SCAN perturbation theory for the field, and r²SCAN+rVV10 finite displacements for the vibrations, at 0 K", "program": "dft"}, "notes": ["Harmonic stretches of bonds to H lie several per cent above the real ones.", "Any group that turns in the real crystal, and would add to the static permittivity, is held here in one orientation.", "The indices and the reflectance, at normal incidence, hold well below the gap and above the vibrations, and the polarisability is by Clausius and Mossotti's relation. A single permittivity is a mean over directions, and the single index and the reflectance follow from the mean electronic permittivity. The principal indices are listed lowest first, and the birefringence is their spread.", "Tensors have x along a and y in the plane of a and b, and a Born tensor is that of the atom at its site's listed position, with a row for each direction of the field. An element's sites are numbered in the structure's order.", "The listed frequencies are harmonic, at Γ and transverse, with each degenerate set given once. Stability away from Γ wasn't calculated.", "The remaining notes are on the crystal's structure and ground state.", "The gap in r²SCAN+rVV10 is typically 20 to 30% too narrow, by our tests."], "values": {"static_permittivity": 5.29, "electronic_permittivity": 2.5, "ionic_permittivity": 2.79, "refractive_index": 1.58, "principal_refractive_indices": [1.551, 1.594, 1.594], "birefringence": 0.043, "reflectance_below_the_gap": 0.05, "electronic_polarisability_Å3_per_formula_unit": 17.6, "static_permittivity_tensor": [[5.8, 0.01, 0.01], [0.01, 5.83, -0.02], [0.01, -0.02, 4.23]], "electronic_permittivity_tensor": [[2.54, 0, 0], [0, 2.54, 0], [0, 0, 2.4]], "born_charges_e": [{"site": "Mg1", "mean": 1.97, "tensor": [[2.03, -0.02, 0.03], [-0.02, 2.01, 0.05], [0.06, 0.11, 1.87]]}, {"site": "Mg2", "mean": 1.97, "tensor": [[2.01, 0.01, -0.01], [0.01, 2.03, -0.03], [-0.03, -0.05, 1.87]]}, {"site": "H", "mean": 0.38, "tensor": [[0.48, 0, 0], [0, 0.48, 0], [0, 0.01, 0.19]]}, {"site": "Si1", "mean": 3.25, "tensor": [[3.46, 0.09, -0.01], [-0.11, 3.43, -0.02], [-0.04, -0.04, 2.86]]}, {"site": "Si2", "mean": 3.25, "tensor": [[3.43, -0.09, 0.02], [0.1, 3.47, 0], [0.05, 0.02, 2.86]]}, {"site": "O1", "mean": -1.34, "tensor": [[-1.48, 0, 0], [0, -1.48, 0], [0.01, 0.01, -1.06]]}, {"site": "O2", "mean": -1.72, "tensor": [[-2.36, 0.74, 0.02], [0.74, -1.51, 0.03], [0.03, 0.03, -1.29]]}, {"site": "O3", "mean": -1.69, "tensor": [[-1.56, -0.01, 0], [0.02, -1.56, 0.01], [0.02, -0.01, -1.94]]}, {"site": "O4", "mean": -1.69, "tensor": [[-1.56, 0.01, 0], [-0.02, -1.56, 0.01], [-0.02, 0, -1.94]]}, {"site": "O5", "mean": -1.69, "tensor": [[-2.36, -0.74, 0], [-0.74, -1.51, -0.01], [0, 0, -1.2]]}, {"site": "O6", "mean": -1.72, "tensor": [[-1.08, 0.01, -0.03], [0, -2.79, 0], [-0.04, -0.01, -1.28]]}], "infrared_active_frequencies_cm-1": [120, 170, 178, 233, 263, 294, 320, 346, 378, 380, 392, 400, 425, 447, 451, 466, 488, 517, 519, 668, 673, 687, 788, 795, 913, 945, 1022, 1026, 1095, 3822], "permittivity_that_each_adds": [0.06, 0.01, 0.01, 0.0, 0.03, 0.01, 0.0, 0.01, 0.05, 0.03, 0.06, 0.14, 0.22, 0.37, 0.65, 0.29, 0.14, 0.0, 0.06, 0.04, 0.05, 0.01, 0.0, 0.0, 0.0, 0.18, 0.19, 0.19, 0.0, 0.0], "other_optical_frequencies_cm-1": [109, 121, 131, 201, 230, 293, 308, 336, 340, 350, 367, 378, 388, 434, 436, 457, 474, 510, 521, 674, 677, 681, 792, 799, 912, 1022, 1029, 1055, 1094, 3822], "highest_polar_longitudinal_frequency_cm-1": 3823}, "measured": ["Measured: refractive index 1.6 (talc, at 589 nm, single value for birefringent pigment powder).", "Measured: refractive index 1.59 (talc, at 589 nm, anisotropic crystal).", "Measured: refractive index 1.57 (talc, at 589 nm, mean index).", "Measured: size of the birefringence 0.05 (talc, at 589 nm, mean birefringence).", "Measured: size of the birefringence 0.05 (talc, at 589 nm, gamma minus alpha).", "Measured: size of the birefringence 0.05 (talc, approximate value).", "Measured: static permittivity 5.3 (powder, immersion method).", "Measured: static permittivity 5 (talc, microwave or radio frequency)."], "structure": {"cell": {"a": 5.274, "b": 5.273, "c": 9.343, "alpha": 84.03, "beta": 79.78, "gamma": 60.15}, "sites": [["Mg", "1a", 0, 0, 0], ["Mg", "2i", 0.3334, 0.3334, 0.9998], ["H", "2i", 0.0649, 0.3403, 0.7808], ["Si", "2i", 0.2464, 0.9888, 0.2952], ["Si", "2i", 0.4206, 0.6781, 0.7048], ["O", "2i", 0.0335, 0.3379, 0.8854], ["O", "2i", 0.1044, 0.8795, 0.6466], ["O", "2i", 0.2987, 0.9958, 0.1188], ["O", "2i", 0.3689, 0.6717, 0.8812], ["O", "2i", 0.3633, 0.1849, 0.3555], ["O", "2i", 0.4282, 0.6532, 0.3535]], "relaxed_in": "r²SCAN+rVV10", "starting_structure": "a measured one from the Crystallography Open Database"}, "ground_state": {"method": "r²SCAN+rVV10", "program": "dft", "energy_above_hull_meV_per_atom": 0, "magnetic_order": "none"}, "notes_on_the_results": {"notes": ["Light that passes straight through the layers has indices of 1.594 and 1.594, which differ by 0.001.", "For a field straight across the layers the static permittivity is 4.23. Of the 2.79 that the ions add to the mean permittivity, 0.65 comes from the vibration at 451 cm⁻¹ (kinetic energy 67% O, 15% Mg and 13% Si), 0.37 from that at 447 cm⁻¹ (42% Mg, 38% O and 19% Si) and 0.29 from that at 466 cm⁻¹ (66% O, 16% Mg and 13% Si). The lowest vibration that adds 0.1 or more is at 400 cm⁻¹ (55% O and 32% Mg), and adds 0.14. The polar vibrations' mean frequency, weighted by what each adds and taken over inverse squares, is 484 cm⁻¹. That leaves out those under 263 cm⁻¹, which together add only 0.08.", "The lowest optical vibration's kinetic energy is 54% O and 46% Si, and the highest one's 94% H.", "The structure's symmetry forbids piezoelectricity."], "on_the_method": {"known_error": "In our tests against measurements, in r²SCAN, electronic permittivities of main-group and closed-shell compounds were typically 4% too high (65 crystals), and static ones under 20 were 4% off (85, mostly measured at room temperature), but no tested crystal was molecular or hydrogen-bonded."}}, "run_times": {"this_property": ["r²SCAN+rVV10 finite-difference Γ-point phonons with their ground state (21 atoms, 60 k-points): 5.3 min on 16 vCPUs (Intel Xeon).", "r²SCAN DFPT permittivity and Born charges with their ground state (21 atoms, 60 k-points, further k-points of its own for the field's response): 15 s on 16 vCPUs (AMD EPYC).", "Together these used 88 vCPU-minutes."]}}